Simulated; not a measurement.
{"formula": "Pb2SmAl3O8", "space_group": "Pn-3m", "property": "lattice thermal conductivity", "of": {"temperature_K": 300}, "method": {"name": "harmonic phonons by finite displacements in r²SCAN", "program": "Our DFT code for the forces and phonopy 4.13 for the interpolation, with our own scripts for the force constants and sums", "known_error": "In our tests of r²SCAN, 11 of 136 crystals with a measured structure had an imaginary mode, and in 7 crystals whose lowest mode was at 20i to 73i cm⁻¹, VASP's lay within 9 cm⁻¹ of it."}, "notes": ["The vibrations are calculated without spin–orbit coupling, which can shift them with such heavy atoms.", "Our tests of these vibrations against measurement had no crystal with a partly filled 4f shell in the core.", "The remaining notes are on the crystal's structure and ground state.", "Sm is calculated as trivalent, with its 4f electrons held in the core, so their moment and levels are left out. Its PAW file is pslibrary's, regenerated with an added f projector that was set by agreement with VASP.", "Sm's empty 4f level may really lie below the conduction band, and narrow the gap.", "The gap in r²SCAN is usually too narrow, unless a real 4f level lies inside it.", "With spin–orbit coupling a gap in r²SCAN is usually too narrow, so it needn't be nearer the real one than the gap without.", "The ground state's values with spin–orbit coupling are our DFT code's without it, plus the changes that VASP finds in r²SCAN, since our DFT code can't add it with our PAW files that hold 4f electrons in the core."], "caution": "Some of these results are doubtful; see the notes after them.", "values": {"conductivity_W_per_m_K": null}, "structure": {"origin_choice": 2, "cell": {"a": 9.506}, "sites": [["Pb", "8e", 0.3832, 0.3832, 0.3832], ["Sm", "4b", 0, 0, 0], ["Al", "12f", 0.5, 0.25, 0.75], ["O", "8e", 0.1404, 0.1404, 0.1404], ["O", "24k", 0.0928, 0.0928, 0.7642]], "relaxed_in": "r²SCAN", "starting_structure": "a measured one from the Crystallography Open Database"}, "ground_state": {"method": "r²SCAN", "program": "our DFT code", "energy_above_hull_meV_per_atom": 18, "magnetic_order_without_4f_moments": "none"}, "notes_on_the_results": {"notes": ["No conductivity was calculated, since the Boltzmann equation needs every phonon to be real.", "There are imaginary modes at 1 of the 4 wavevectors that were calculated. The lowest calculated mode is 29i cm⁻¹ at R. It has 81% of its kinetic energy on O and 16% on Al. O moves furthest. So the crystal would distort at 0 K, unless zero-point motion prevents it. Heat can make such a structure stable, which harmonic phonons can't show.", "The remaining notes are on the crystal's structure and ground state.", "The ground state's band edges weren't searched for again with spin–orbit coupling, so its gap with that may be too wide."]}, "run_times": {"this_property": ["Our DFT code, r²SCAN single point (56 atoms, 16 k-points): 43 s on 4 vCPUs (AMD EPYC).", "Our DFT code, r²SCAN single point, 43 runs: from 26 s (56 atoms, 16 k-points) to 95 s (112 atoms, 2×2×2 k-mesh) on 16 vCPUs (AMD EPYC), summing to 37 min.", "Our DFT code, r²SCAN DFPT permittivity and Born charges with their ground state (56 atoms, 3×3×3 k-mesh): 2.5 min on 16 vCPUs (AMD EPYC).", "phonopy, phonon spectrum and thermal properties from given force constants (56 atoms): 8 s on 4 vCPUs (AMD EPYC).", "phonopy, phonon density of states from given force constants (56 atoms): 3 s on 4 vCPUs (AMD EPYC).", "Together these used 10 vCPU-hours."]}}